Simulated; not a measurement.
{"formula": "PdPb2", "space_group": "I4/mcm", "property": "sound speeds, the Debye temperature, and rough estimates of the thermal conductivity", "method": {"name": "Christoffel's equation for sound, starting from the crystal as relaxed in OFR2", "program": "VASP 6.6.1", "run_in": "OFR2", "by_quantity": ["Debye temperature, longitudinal speed of sound, transverse speed of sound: OFR2, from the elastic constants"], "in_general": "The elastic constants, from strained cells in the ground state's own method, give the speeds and the Debye temperature. Cahill's model gives the conductivity of a glass, and Slack's formula a rough one for the crystal, with no scattering calculated and the anharmonicity guessed from Poisson's ratio. In our test on 51 measured crystals, with r²SCAN's elastic constants, Slack's was typically off by a factor of 2.6, either way. The ground state's own program gives the stresses. Our own scripts fit the elastic constants to them, and apply the published formulas."}, "values": {"longitudinal_sound_speed_of_a_polycrystal_in_km/s": 2.91, "shear_sound_speed_of_a_polycrystal_in_km/s": 1.27, "Debye_mean_of_the_sound_speeds_in_km/s": 1.43, "highest_sound_speed_in_any_direction_in_km/s": 3.09, "lowest_sound_speed_in_any_direction_in_km/s": 1.04, "acoustic_impedance_of_a_polycrystal_in_MRayl": 36.4, "Debye_temperature_from_the_elastic_constants_in_K": 149, "least_lattice_thermal_conductivity_at_300_K_by_Cahill's_model_in_W/(m_K)": 0.36, "lattice_thermal_conductivity_at_300_K_by_Slack's_formula_in_W/(m_K)": null}, "structure": {"cell": {"a": 6.863, "c": 5.87}, "sites": [["Pd", "4a", 0, 0, 0.25], ["Pb", "8h", 0.1631, 0.6631, 0]], "relaxed_in": "OFR2", "starting_structure": "a measured one from the Crystallography Open Database"}, "notes_on_the_results": {"notes": ["Sound, from the elastic constants by VASP's OFR2: in a polycrystal 2.91 km/s lengthwise and 1.27 in shear, from a bulk modulus of 78.7 GPa, a shear modulus of 20.2 GPa and a density of 12.51 g/cm³. Its acoustic impedance is 36.4 MRayl.", "The three waves' speeds in km/s are 3.09, 1.38 and 1.04 along a; 2.96, 1.04 and 1.04 along c. Over all directions they range from 1.04 to 3.09.", "Debye temperature: 149 K, from a mean speed of 1.43 km/s, which is over the single crystal's directions and weights the slowest waves most.", "Cahill's model gives 0.36 W/(m K) at 300 K for the conductivity that its lattice would have as a glass, which is roughly the least that it could have.", "In OFR2 it is a metal, whose electrons carry and scatter heat, so Slack's estimate is left out."]}, "run_times": {"this_calculation": ["The learned potential PET-OMat, finite-difference Hessian to precondition DFT's relaxation, 4 runs (6 atoms): 12 to 13 s each on 4 vCPUs (AMD EPYC), summing to 50 s.", "VASP, OFR2 relaxation in a fixed cell for the elastic constants, 4 runs (6 atoms, 12×12×12 k-mesh, 3 steps): 27 to 58 min each on 32 vCPUs (AMD EPYC), summing to 2.4 h.", "Together these used 78 vCPU-hours."]}}